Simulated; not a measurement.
{"reaction": "Hf(NHiPr)(NMe2)3 → Hf(NMe2)3 + NHiPr", "what": "Loss of NHiPr from tris(dimethylamido)(isopropylamido)hafnium as a radical, in the gas", "ligands": {"NHiPr": "isopropylamido", "NMe2": "dimethylamido"}, "about": "Each species is calculated as one uncharged molecule in vacuum, in its lowest form found, whatever its form in a real solid, liquid or vapour. Molecules are chosen to fill series, and some have never been made.", "series": ["Loss of NHiPr from M(NHiPr)(NMe2)3 as a radical, in the gas", "Loss of X from Hf(NMe2)3X as a radical, in the gas"], "method": {"program": "The DFT code, in Gaussian basis sets, with all electrons and scalar relativity (X2C).", "structures": "Shapes, conformers and spins were searched with the learned potential OrbMol-v2. The lowest few of each spin were then relaxed in PBE0-D3(BJ), which also gave the harmonic vibrations. That used x2c-TZVPPall on C and H, and the energies' basis on other atoms.", "energies": "Single points on those structures, each with a search for lower electronic states, in x2c-TZVPPall (quadruple zeta from K on) with added diffuse functions, and with no counterpoise correction. Open shells are unrestricted, and so is a singlet where that lowers it. Each species has the spin that is lowest in ωB97M-V, which is the main method. ωB97M(2) is a double hybrid. Its second-order term can fail badly for a partly filled d shell, above all in the first row.", "CCSD(T)": "On restricted Hartree–Fock orbitals, in x2c-TZVPPall, plus MP2's change on going to x2c-QZVPPall with added diffuse functions. Hf to Hg instead have cc-pwCVTZ-PP and cc-pwCVQZ-PP, with core potentials. The valence is correlated, with any shells just under it, and the rest is frozen. It isn't extrapolated to a complete basis.", "thermal_terms": "An ideal gas at 1 bar, of rigid rotors with PBE0-D3(BJ)'s unscaled harmonic vibrations. The entropy of modes under about 100 cm⁻¹ is damped by Grimme's formula. Only one conformer counts, so entropies and free energies of floppy molecules are rough. All the methods share these terms, and the spin–orbit shift.", "charges_and_bond_orders": "Intrinsic charges and spin populations come from the DFT code's own form of intrinsic atomic orbitals, and bond orders are Wiberg–Mayer indices in similar orbitals.", "spin_orbit_coupling": "Its shift is that of self-consistent two-component PBE0, in a triple-zeta basis with spin–orbit core potentials on heavy atoms. A light degenerate radical has its first-order lowering instead, and a free F, Cl or Br atom has its hydride's shift plus that lowering (an atom's from the DFT code's built-in PBE atom)."}, "check_against_measurements": "This reaction counts as unchecked, as the check had too few cases like it. On 30 measured transition metals' bond enthalpies (nearly all to F, Cl or methyl, and none of them to Zr or Hf), ωB97M-V is off by a mean of 18 kJ/mol (4.8%), and passes the marks that were set beforehand.", "check_of_the_search": "Of 139 random reactions that were searched again, with 2.5 times the effort and other random starts, 0 of 263 species and 2 of 32 saddles came out over 4 kJ/mol lower. The largest fall in a barrier was 41 kJ/mol (13%). The reaction enthalpies moved by a mean of 0.1 kJ/mol (0.04%). That leaves out 1 whose repeat hadn't ended.", "products_less_reactants": {"enthalpy_at_298_K_kJ_per_mol": {"ωB97M-V": 426.7, "PBE0-D3(BJ)": 404.7, "r²SCAN-D4": 395.3, "ωB97M(2)": 427.8, "CCSD(T)": 425.0}, "agreement": "The 5 values agree on its sign. They span 33 kJ/mol, or 8% of ωB97M-V's.", "its_parts_kJ_per_mol": {"ωB97M-V electronic energy": 435.6, "spin–orbit shift": 0.2, "PBE0-D3(BJ) zero-point energy": -9.8, "heating to 298 K": 0.7}, "PBE0-D3(BJ)_entropy_at_298_K_J_per_mol_K": 195, "ωB97M-V_Gibbs_energy_at_1_bar_kJ_per_mol": {"298 K": 368, "500 K": 327, "700 K": 285}, "D3(BJ)_dispersion's_part_of_PBE0's_value_kJ_per_mol": 23.5}, "the_broken_bond_in_PBE0-D3(BJ)": {"ligand": "NHiPr", "distances_Å": {"Hf–N": 2.041}, "bond_order": 1.0, "relaxed_force_constant_N_per_m": 290, "ligand's_intrinsic_charge_e": -0.34, "ligand's_Bader_charge_e": -0.61, "electronic_energy_to_part_the_unrelaxed_fragments_kJ_per_mol": 437, "their_relaxation_afterwards_kJ_per_mol": {"the rest": -22, "the ligand": -2}}, "ceilings_on_the_rate": {"method": "A rough ceiling, as no path was searched: the equilibrium constant, times the rate at which the two products would rejoin if every collision of hard spheres 5 Å across did so, and at most kT/h. A barrier to rejoining, a change of spin or the need to line up makes the real rate lower, perhaps by powers of ten. It's the forward rate alone, in the high-pressure limit, so a small molecule at a reactor's pressure can be far slower, and a surface far faster. The rates aren't checked against measurements, and an error of 10 kJ/mol changes one 8-fold at 300 °C. The methods share their entropies, whose error can be tenfold too, and isn't in the spread.", "200 °C": {"log10_of_the_rate_per_s": {"ωB97M-V": -26.9, "PBE0-D3(BJ)": -24.5, "r²SCAN-D4": -23.5, "ωB97M(2)": -27.1, "CCSD(T)": -26.7}, "spread_across_methods_in_powers_of_ten": 3.6, "in_ωB97M-V": {"set_by": "the products' parting", "ΔH_kJ_per_mol": 425, "log10_of_the_prefactor_of_exp(−ΔH/RT)_per_s": 20.0}}, "300 °C": {"log10_of_the_rate_per_s": {"ωB97M-V": -18.7, "PBE0-D3(BJ)": -16.7, "r²SCAN-D4": -15.8, "ωB97M(2)": -18.8, "CCSD(T)": -18.5}, "spread_across_methods_in_powers_of_ten": 3.0, "in_ωB97M-V": {"set_by": "the products' parting", "ΔH_kJ_per_mol": 424, "log10_of_the_prefactor_of_exp(−ΔH/RT)_per_s": 19.9}}, "400 °C": {"log10_of_the_rate_per_s": {"ωB97M-V": -12.9, "PBE0-D3(BJ)": -11.2, "r²SCAN-D4": -10.4, "ωB97M(2)": -13.0, "CCSD(T)": -12.8}, "spread_across_methods_in_powers_of_ten": 2.5, "in_ωB97M-V": {"set_by": "the products' parting", "ΔH_kJ_per_mol": 422, "log10_of_the_prefactor_of_exp(−ΔH/RT)_per_s": 19.9}}}, "species": [{"species": "Hf(NHiPr)(NMe2)3", "name": "tris(dimethylamido)(isopropylamido)hafnium", "formula": "C9H26HfN4", "spin": "singlet", "starts_relaxed": {"by the learned potential": 44, "by DFT, until clearly higher": 2}, "in_PBE0-D3(BJ)": {"bonds_to_the_centre": [{"ligand": "NHiPr", "count": 1, "distances_Å": {"Hf–N": 2.041}, "bond_order": 1.0, "relaxed_force_constant_N_per_m": 290, "ligand's_intrinsic_charge_e": -0.34}, {"ligand": "NMe2", "count": 1, "distances_Å": {"Hf–N": 2.048}, "bond_order": 0.91, "relaxed_force_constant_N_per_m": 288, "ligand's_intrinsic_charge_e": -0.37}, {"ligand": "NMe2", "count": 2, "distances_Å": {"Hf–N": 2.033}, "bond_order": 0.97, "relaxed_force_constant_N_per_m": 294, "ligand's_intrinsic_charge_e": -0.33}], "angles_degrees": {"N–Hf–N": [106, 107, 109, 110, 111, 113]}, "centre's_charge_e": {"intrinsic": 1.37, "Bader": 2.45}, "dipole_moment_D": 0.33, "highest_filled_level_eV": -5.71, "orbital_gap_eV": 5.4, "zero_point_energy_kJ_per_mol": 927.9, "entropy_at_298_K_J_per_mol_K": 650, "strongest_harmonic_infrared_bands_[cm⁻¹,km/mol]": [[988, 347], [1214, 212], [1291, 215], [2960, 437], [2967, 355]], "atoms_Å": "Hf 0.000 0.000 0.000; C 1.576 1.861 -2.400; C 0.639 0.858 -3.049; C 1.415 -0.114 -3.929; N -0.129 0.167 -2.030; H 1.021 2.572 -1.783; H 2.129 2.425 -3.152; H 2.300 1.344 -1.763; H -0.050 1.420 -3.697; H 0.743 -0.839 -4.394; H 2.141 -0.664 -3.325; H 1.950 0.409 -4.726; H -0.820 -0.435 -2.466; C 2.758 -1.152 0.861; N 1.931 0.013 0.681; C 2.624 1.219 1.056; H 3.663 -1.113 0.235; H 3.092 -1.260 1.904; H 2.217 -2.065 0.599; H 1.979 2.094 0.939; H 2.956 1.190 2.105; H 3.521 1.388 0.440; C -0.465 -2.959 -0.121; N -0.931 -1.739 0.490; C -2.010 -1.968 1.415; H 0.331 -2.757 -0.848; H -0.062 -3.668 0.618; H -1.269 -3.476 -0.666; H -1.711 -2.638 2.235; H -2.344 -1.028 1.857; H -2.878 -2.430 0.922; C -1.717 2.647 0.260; N -0.955 1.577 0.847; C -0.847 1.698 2.281; H -1.267 3.630 0.472; H -1.769 2.527 -0.823; H -2.746 2.676 0.647; H -0.240 0.886 2.699; H -1.829 1.659 2.774; H -0.368 2.643 2.579"}}, {"species": "Hf(NMe2)3", "name": "tris(dimethylamido)hafnium", "formula": "C6H18HfN3", "spin": "doublet", "⟨S²⟩_in_ωB97M-V": 0.752, "starts_relaxed": {"by the learned potential": 32, "by DFT, until clearly higher": 1}, "in_PBE0-D3(BJ)": {"bonds_to_the_centre": [{"ligand": "NMe2", "count": 3, "distances_Å": {"Hf–N": 2.024}, "bond_order": 1.01, "relaxed_force_constant_N_per_m": 302, "ligand's_intrinsic_charge_e": -0.33}], "angles_degrees": {"N–Hf–N": [120]}, "centre's_charge_e": {"intrinsic": 0.98, "Bader": 1.86}, "centre's_intrinsic_spin_population": 1.04, "dipole_moment_D": 0.32, "highest_filled_level_eV": -4.0, "orbital_gap_eV": 3.04, "zero_point_energy_kJ_per_mol": 639.5, "entropy_at_298_K_J_per_mol_K": 534, "strongest_harmonic_infrared_bands_[cm⁻¹,km/mol]": [[984, 354], [1293, 151], [2971, 678], [3010, 225], [3069, 131]], "atoms_Å": "Hf 0.000 0.000 0.000; C 2.575 1.302 -0.858; N 1.780 0.101 -0.957; C 2.414 -0.897 -1.779; H 2.723 1.781 -1.837; H 3.569 1.097 -0.437; H 2.100 2.036 -0.198; H 3.382 -1.215 -1.366; H 2.600 -0.523 -2.796; H 1.783 -1.784 -1.875; C -2.120 1.656 1.350; N -0.992 1.705 0.450; C -0.739 3.041 -0.024; H -1.969 2.306 2.224; H -3.052 1.972 0.860; H -2.275 0.643 1.735; H 0.094 3.054 -0.732; H -1.612 3.456 -0.546; H -0.493 3.728 0.798; C -0.179 -3.003 0.102; N -0.945 -1.782 0.170; C -2.350 -2.036 0.350; H 0.892 -2.793 0.006; H -0.301 -3.609 1.011; H -0.474 -3.627 -0.754; H -2.553 -2.567 1.292; H -2.920 -1.104 0.363; H -2.756 -2.652 -0.465"}}, {"species": "NHiPr", "name": "isopropylaminyl radical", "formula": "C3H8N", "smiles": "CC(C)[NH]", "spin": "doublet", "⟨S²⟩_in_ωB97M-V": 0.754}], "run_times": ["search over shapes, conformers and spins, with the learned potential OrbMol-v2, 3 runs (12 to 40 atoms): 19 to 742 s each on 4 vCPUs (AMD EPYC).", "PBE0-D3(BJ) relaxations and vibrations, in the DFT code, 2 runs (28 to 40 atoms): 367 to 1,164 s each on 16 vCPUs (AMD EPYC).", "single points in four functionals, with PBE0's charges and bond orders, in the DFT code, 2 runs (28 to 40 atoms): 234 to 336 s each on 16 vCPUs (AMD EPYC).", "PBE0-D3(BJ) relaxations and vibrations, in the DFT code (12 atoms): 43 s on 4 vCPUs (AMD EPYC).", "single points in four functionals, with PBE0's charges and bond orders, in the DFT code (12 atoms): 61 s on 4 vCPUs (AMD EPYC).", "PBE0 single points without and with spin–orbit coupling, in the DFT code (40 atoms): 50 s on 16 vCPUs (AMD EPYC).", "CCSD(T) in a triple-zeta basis, and MP2 in a quadruple-zeta one, in the DFT code (40 atoms): 129 s on one H200.", "PBE0 single points without and with spin–orbit coupling, in the DFT code (28 atoms): 122 s on 8 vCPUs (AMD EPYC).", "CCSD(T) in a triple-zeta basis, and MP2 in a quadruple-zeta one, in the DFT code (28 atoms): 174 s on one H100.", "PBE0 single points without and with spin–orbit coupling, in the DFT code (12 atoms): 42 s on 4 vCPUs (AMD EPYC).", "CCSD(T) in a triple-zeta basis, and MP2 in a quadruple-zeta one, in the DFT code (12 atoms): 126 s on 8 vCPUs (AMD EPYC).", "PBE0-D3(BJ) single points of the two unrelaxed fragments, in the DFT code (28 atoms): 37 s on 16 vCPUs (AMD EPYC)."]}